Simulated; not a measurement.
{"formula": "MgGeN2", "space_group": "Pna2_1", "property": "point defect", "of": {"defect": "interstitial Ge"}, "method": {"name": "r²SCAN supercell at one k-point, searched from several starting structures in PBEsol, relaxed in VASP, given its energies by single points in our DFT code, corrected for its size, and set against HSE06's band edges", "program": "VASP 6.6.1 for the supercells' structures, with our DFT code for their energies, our DFT code for the band edges and the permittivity, and pydefect 0.10.1 for the correction", "known_error": "This sort of defect wasn't checked systematically, but donors' levels deeper than 0.1 eV were 0.4 eV from measured ones on average, and anion vacancies' 0.6 eV; formation energies were 0.5 eV off for Schottky and Frenkel pairs, nearly all in halides, and a like calculation of neutral oxygen vacancies was 0.8 eV off. All those tests but the oxygen vacancies' had VASP's energies for the supercells, and not our DFT code's. The cells weren't relaxed again in our DFT code, which would usually change the energies only slightly."}, "notes": ["Charges from +4 to −2 were calculated, in a supercell of 64 atoms whose images lie 10.0 Å apart. There, at one mean-value k-point, away from Γ, VASP relaxed 54 defect structures with PBEsol, and then, with r²SCAN, the best at each charge that the defect held. A relaxation stops, often at its first step in the second functional, once it is predicted to gain under 4 meV more in the first or 8 meV in the second, and that gain is counted. One that runs out of steps may have up to 50 meV left. The size correction (after Kumagai and Oba) uses a static permittivity of 8.0 to 9.4 by axis.", "The remaining notes are on the crystal's structure and ground state.", "The gap in r²SCAN is typically 20 to 30% too narrow, by our tests."], "caution": "Some of these results are doubtful; see the notes after them.", "values": {"host_band_gap_eV": 4.14, "stable_charges": [4, 2, 0, -1], "further_charges_may_be_stable": true, "transition_levels": [{"charges": "+4/+2", "above_valence_band_eV": 1.92, "below_conduction_band_eV": 2.22}, {"charges": "+2/0", "above_valence_band_eV": 2.9, "below_conduction_band_eV": 1.25}, {"charges": "0/-1", "above_valence_band_eV": 3.25, "below_conduction_band_eV": 0.89}], "formation_energy_with_fermi_level_at_valence_band_top_eV": {"+4": -1.85, "+3": 0.5, "+2": 1.99, "+1": 4.95, "0": 7.78, "-1": 11.03, "-2": 15.27}, "formation_energy_with_fermi_level_in_mid_gap_eV": 6.13, "growth_for_these_energies": {"favours_the_defect": "most", "chemical_potentials_from_elements_at_0_K_eV": {"Ge": 0.0}, "in_equilibrium_with": ["elemental Ge"]}, "opposite_growth": {"chemical_potentials_from_elements_at_0_K_eV": {"Ge": -0.03}, "in_equilibrium_with": ["N₂ gas at 1000 K and 1 bar", "solid Mg₃N₂ from the Materials Project"], "adds_to_formation_energy_eV": 0.03}, "unpaired_electrons": {"+4": 0, "+2": 0, "0": 0, "-1": 1}}, "structure": {"cell": {"a": 5.497, "b": 6.606, "c": 5.171}, "sites": [["Mg", "4a", 0.0849, 0.1234, 0], ["Ge", "4a", 0.0736, 0.6258, 0.0078], ["N", "4a", 0.0598, 0.6066, 0.3673], ["N", "4a", 0.1006, 0.1439, 0.406]], "relaxed_in": "r²SCAN", "starting_structure": "a calculated one from the Materials Project"}, "ground_state": {"method": "r²SCAN", "program": "our DFT code", "energy_above_hull_meV_per_atom": 0, "magnetic_order": "none"}, "notes_on_the_results": {"notes": ["Aligned by the mean electrostatic potential, HSE06's valence-band top lies 0.58 eV below r²SCAN's, and its conduction-band bottom 0.18 eV above r²SCAN's, whose gap is 3.38 eV with the supercell's settings. Unless it is said below, a deep level stays put while those edges move, so its depth changes by that edge's shift.", "The formation energies and levels are from single points in our DFT code with r²SCAN, at the same k-point, on the structures that VASP relaxed: the perfect cell's and the defect's at charges of +4, +3, +2, +1, 0, −1 and −2. The elements' energies are our DFT code's too, as the chemical potentials are. The structures, the spins, the orbitals that decide which states count and the relaxation that follows a capture are VASP's. So are r²SCAN's own gap and band edges above.", "The level (+4/+2) takes more than one electron at once (negative U), and there the charge +3 lies 0.43 eV higher. The level (+2/0) takes more than one electron at once, but there the charge +1 lies 0.07 eV higher, so near that a negative U isn't shown.", "At a charge of +2, it has 3 N at 1.94 to 2.14 Å, and one Mg atom has moved 0.9 Å away from it. At a charge of +4, it has 4 N at 1.89 to 1.95 Å, and one Mg atom has moved 2.6 Å away from it. At a charge of 0, it has 1 N at 1.74 Å, and one N atom has moved 1.6 Å away from it. At a charge of −1, with one unpaired electron and 65% of the atoms' spin on one Ge and one N, it has 1 N at 1.80 Å, and one N atom has moved 1.7 Å away from it.", "At a charge of −2 it or the atoms near it can rearrange, but the best such structure that was found misses being stable by 0.10 eV where it comes nearest: it has 1 N at 1.86 Å and 2 Ge at 2.21 Å, and one N atom has moved 1.7 Å away from it.", "At a charge of +3 the defect can capture a hole from the valence-band top, which frees 2.35 eV. Its luminescence isn't settled, since the defect has no clear centre, which the size correction needs for a change of charge with the atoms held, so these numbers are only for information. The atoms then move, and give 1.54 eV to phonons, so the emission peaks at 0.81 eV. Of that relaxation, 0.32 eV is the correction for the cell's size, mostly for the ions' polarisation beyond it. The motion and its forces are only those within the cell. By the forces that set off that motion, the phonons' mean energy is 52 meV, and so the Huang–Rhys factor is 30. That makes the band 0.67 eV wide at half its height in the cold, and 0.76 eV at 300 K. The two states' parabolas cross 0.11 eV up, which is the classical barrier to capture without light. Any error in HSE06's gap passes into these energies. This capture is at the level (+4/+3), 2.35 eV above the valence-band top and 1.79 eV below the conduction-band bottom. That isn't among the levels above, since the state at a charge of +3 misses being stable by 0.43 eV where it comes nearest. In that state, with one unpaired electron and 58% of the atoms' spin on one Ge and one N, it has 4 N at 1.96 to 2.37 Å, and one Mg atom has moved 2.6 Å away from it. Stiff modes rule the phonons' mean energy, so the Huang–Rhys factor is a lower bound. In our tests in GaN, this method's emission peaks were 0.15 to 0.9 eV too low.", "At charges of +4, +2, 0 and −2, 16 of the structures began with this Ge exchanged with a nearby Mg. Low-lying results were relaxed at neighbouring charges too. The promising ones were relaxed with r²SCAN too, and were to count only where they lay over 0.05 eV below the best other structure. In VASP's runs with r²SCAN, those led to a lower structure than the rest of the search did, by 2.46 eV at +4, 0.69 eV at +3 and 0.08 eV at +1. At +4, +3 and +1 this Ge has taken the place of one Mg, and lies 0.12 to 0.76 Å from that site. So the defect is there really Ge on Mg's site, with an interstitial Mg 2.36 to 2.73 Å away. At +4 that Mg has 6 N at 2.10 to 2.35 Å, 2 Mg at 2.42 Å and 1 Ge at 2.46 Å. No barrier between the forms was calculated, so a higher one may persist, with other levels. Not every stable charge has that form, and a level between two forms holds only in equilibrium, since the atoms have to change places. At +2 a structure with this Ge on Mg's site and one with it as an ordinary interstitial are about equally low, so which of them the defect takes is uncertain. At +1 a structure with this Ge on Mg's site and one with it sharing Mg's site are about equally low, so which of them the defect takes is uncertain. Once this Ge has the site of one Mg, and that atom lies about 3.5 Å away or more, the two are taken as separate defects, and aren't counted here. Those may together cost less.", "Where this defect's charge is +4, +3, −1 or −2, an atom has left its site, or a carrier lies some way off, so the defect has no clear centre. The size correction's point charge is then put at whichever of several places, among the defect's parts, makes the correction largest. One point charge describes so extended a defect only roughly, so those energies and their levels are less sure.", "N₂ is taken as no richer than at 1000 K and 1 bar, and all else is at 0 K. With the Fermi level less than 0.46 eV above the valence-band top its energy is below zero, so it would form until it had pushed the Fermi level back.", "The size correction reaches 4.3 eV, so the energy at a charge of +4 and +3 is less sure. Each charge's spin was chosen in PBEsol, at a k-point that splits degenerate levels, so a higher one may be the true one. Only its likeliest places were calculated, so a lower one may have been missed. Only the nearest neighbours are listed, so longer bonds may be left out. HSE06 often makes so wide a gap too narrow, by a few tenths of an eV or, in the widest, by over 2 eV, so levels may lie further from one edge or both than is given, and one just inside the true gap may be missed. The edges' error also passes into the formation energies of charged states, and of those with a shallow or localised carrier.", "The remaining notes are on the crystal's structure and ground state.", "An estimate puts this formula's other structure higher. It rests on a stored DFT result in our DFT code's r²SCAN+rVV10, shifted by a fit to the scale of our DFT code's r²SCAN. Only the shift depends on a structure that a learned potential relaxed."]}, "run_times": {"this_property": ["Our DFT code, r²SCAN single point, 9 runs: from 15 s (65 atoms, 1 k-point, charged cell) to 30 s (65 atoms, 1 k-point, spin-polarised, charged cell) on 4 vCPUs, summing to 3.4 min.", "Our DFT code, HSE06 single point with band energies (16 atoms, 36 k-points, bands at 1 k-point): 32 s on 16 vCPUs (Intel Xeon).", "Our DFT code, r²SCAN single point with band energies (16 atoms, 108 k-points, bands at 4 k-points): 24 s on 4 vCPUs (AMD EPYC).", "Our DFT code, r²SCAN DFPT Γ-point phonons, permittivity and Born charges with their ground state (16 atoms, 54 k-points, 54-point k-mesh for the density and further k-points of its own for the field's response): 37 s on 16 vCPUs (AMD EPYC).", "pydefect, finite-size charge corrections, 55 runs: 2 to 4 s each on 4 vCPUs, summing to 2.3 min.", "Its runs, timed or not, include those on the perfect crystal, and any on an element, but not those behind its hull of competing phases."]}}